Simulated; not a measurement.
{"formula": "Rb4SnO4", "space_group": "P-1", "property": "Seebeck coefficient against doping and temperature", "of": {"carriers": "electrons"}, "method": {"name": "Boltzmann equation at a constant relaxation time, on r²SCAN's bands with spin–orbit coupling", "program": "The DFT code and BoltzTraP2 26.3.1", "known_error": "In our only tests with gaps over 1 eV in r²SCAN, on three oxides and TiCoSb, whose gaps reach 2.2 eV, it fell short of all 14 measured coefficients, typically by a third. Our checks add no k-points between the lines that a note describes, so a value can occasionally be off by several times what they show, above all where many bands cross near an edge, as in a supercell."}, "notes": ["Each mass is that of one parabolic band with as many electrons and the same conductivity or Seebeck coefficient.", "The values without an axis are for grains of all orientations side by side. In so low a symmetry the axes are the conductivity's principal ones, which are found anew at each doping and temperature.", "While one sign of carrier conducts, the coefficient depends on how the relaxation time changes with energy, and not on its length. The second set of values has scattering in proportion to the density of states, which in doped crystals missed measurements by more, nearly always falling short, and sometimes had the wrong sign.", "The highest power factor is sought among the dopings of 10¹⁷ to 10²¹ per cm³ that give the coefficient the carriers' own sign, and leave the Fermi level within 0.5 eV of the gap.", "Doping only moves the Fermi level in the static crystal's bands, which is crude at 10²¹ per cm³. Phonon drag and polarons are left out, and whether the crystal can be so doped or so heated isn't calculated.", "The remaining notes are on the crystal's structure and ground state.", "The gap in r²SCAN is typically 20 to 30% too narrow, by our tests."], "caution": "Some of these results are doubtful; see the notes after them.", "values": {"net_doping_per_cm3": [1e+18, 1e+19, 1e+20, 1e+21], "seebeck_coefficient_microvolt_per_K": {"300 K": [-383, -194, -59, null], "600 K": [-473, -278, -110, null], "900 K": [-527, -330, -150, null]}, "seebeck_coefficient_with_scattering_by_density_of_states_microvolt_per_K": {"300 K": [-337, -153, -36, null], "600 K": [-425, -232, -74, null], "900 K": [-476, -281, -106, null]}, "seebeck_coefficient_by_axis_microvolt_per_K": {"best conducting": {"300 K": [-382, -194, -59, null], "600 K": [-473, -278, -110, null], "900 K": [-527, -331, -151, null]}, "second": {"300 K": [-383, -194, -59, null], "600 K": [-473, -278, -110, null], "900 K": [-526, -330, -149, null]}, "third": {"300 K": [-383, -194, -59, null], "600 K": [-473, -278, -110, null], "900 K": [-527, -330, -150, null]}}, "conductivity_over_relaxation_time_1e18_per_ohm_m_s": {"300 K": [0.065, 0.65, 6.1, null], "600 K": [0.063, 0.63, 6.0, null], "900 K": [0.061, 0.61, 5.8, null]}, "conductivity_over_relaxation_time_by_axis_1e18_per_ohm_m_s": {"best conducting": {"300 K": [0.067, 0.66, 6.2, null], "600 K": [0.064, 0.64, 6.1, null], "900 K": [0.062, 0.62, 6.0, null]}, "second": {"300 K": [0.065, 0.65, 6.1, null], "600 K": [0.063, 0.63, 6.0, null], "900 K": [0.061, 0.61, 5.8, null]}, "third": {"300 K": [0.064, 0.64, 6.0, null], "600 K": [0.062, 0.62, 5.9, null], "900 K": [0.06, 0.6, 5.7, null]}}, "fermi_level_above_the_conduction_band_bottom_eV": {"300 K": [-0.05, 0.02, 0.18, null], "600 K": [-0.16, -0.03, 0.16, null], "900 K": [-0.28, -0.1, 0.14, null]}, "conductivity_mass_in_electron_masses": {"300 K": [0.43, 0.43, 0.46, null], "600 K": [0.45, 0.45, 0.47, null], "900 K": [0.46, 0.46, 0.48, null]}, "seebeck_mass_in_electron_masses": {"300 K": [0.42, 0.42, 0.43, null], "600 K": [0.43, 0.43, 0.44, null], "900 K": [0.43, 0.43, 0.44, null]}, "highest_power_factor_over_relaxation_time_1e10_W_per_m_K2_s": {"300 K": 2.7, "600 K": 7.4, "900 K": 13}, "doping_at_that_power_factor_per_cm3": {"300 K": 2e+19, "600 K": 7e+19, "900 K": 1e+20}, "seebeck_coefficient_at_that_power_factor_microvolt_per_K": {"300 K": -132, "600 K": -134, "900 K": -137}, "gap_of_these_bands_eV": 2.82}, "structure": {"cell": {"a": 6.787, "b": 6.816, "c": 10.127, "alpha": 71.57, "beta": 79.09, "gamma": 66.5}, "sites": [["Rb", "2i", 0.2139, 0.4658, 0.1217], ["Rb", "2i", 0.2371, 0.2633, 0.5318], ["Rb", "2i", 0.2572, 0.9114, 0.3374], ["Rb", "2i", 0.278, 0.0065, 0.9426], ["Sn", "2i", 0.2747, 0.6564, 0.7475], ["O", "2i", 0.039, 0.7999, 0.8745], ["O", "2i", 0.1266, 0.6632, 0.5957], ["O", "2i", 0.4497, 0.3529, 0.8505], ["O", "2i", 0.4613, 0.8348, 0.6881]], "relaxed_in": "r²SCAN", "starting_structure": "a measured one from the Crystallography Open Database"}, "ground_state": {"method": "r²SCAN", "program": "dft", "energy_above_hull_meV_per_atom": 0, "magnetic_order": "none"}, "notes_on_the_results": {"notes": ["The bands have a gap of 2.82 eV, against a gap of 2.82 eV without spin–orbit coupling.", "Within 0.3 eV of their bottom, the conduction bands have minima at Γ (one valley).", "The sums count the calculated bands' states within 1.2 eV of the band edges, with BoltzTraP2's limit on the Fermi function's argument (fd._FD_XMAX) set to 60. For the second set, our script finds the mean squared velocity at each energy in bins of 0.005 meV, on up to eight randomly shifted k-meshes.", "BoltzTraP2 interpolated the bands from 482 k-points that symmetry leaves distinct, and misses further points near the edges by about 1 meV. The crystal's lattice planes lie up to 9.6 Å apart, so each k-point near a band edge was put on a line of 16 across the zone, at right angles to those planes. As a check, the sums were repeated with lines of half as many, and with a Fourier series that is smoother from one line to the next, each time with other random shifts. That changes the given tables of Seebeck coefficients and conductivities by 1% or less, with a coefficient's size taken as at least 86 μV/K and at most 500.", "A null Seebeck coefficient at one doping is where the Fermi level would lie over 0.5 eV beyond the gap, which wasn't calculated."]}, "run_times": {"this_property": ["r²SCAN+SOC single point with band energies, 3 runs (18 atoms, 24 k-points): from 30 s (bands at 20 k-points) to 49 s (bands at 83 k-points) on 16 vCPUs, summing to 2.1 min.", "r²SCAN+SOC single point with band energies, 2 runs (18 atoms, 24 k-points): 84 s (bands at 181 k-points) and 2.2 min (bands at 182 k-points) on 16 vCPUs (Intel Xeon).", "BoltzTraP2, band interpolation and Boltzmann transport, 3 runs (18 atoms, 18 bands): from 27 s (482 irreducible k-points) to 32 s (270 irreducible k-points) on 4 vCPUs (Intel Xeon), summing to 89 s.", "BoltzTraP2, band interpolation and search for valleys (18 atoms, 18 bands, 125 irreducible k-points): 4 s on 4 vCPUs (AMD EPYC).", "Together these used 97 vCPU-minutes."]}}